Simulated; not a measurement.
{"formula": "CaAgO2", "space_group": "C2/m", "property": "relaxed structure and formation energy", "method": {"name": "r²SCAN", "program": "dft", "known_error": "On oxides and halides in our tests, it missed measured formation enthalpies by 0.07 eV per atom and volumes by 1% on average. Its competing phases and elements may have used one too. Put on one zero, their energies agreed within 0.13 meV per atom in nine of ten, but about one magnetic run in fifty ended in another state."}, "notes": ["A learned potential took the relaxation's first steps, and DFT finished it. No distortion of lower symmetry was looked for, except any that an order of spins or orbitals brings, so the crystal may be unstable against one.", "The hull is built from a list of measured and predicted phases of these elements, in the same method. Most of those were relaxed by a learned potential and then loosely by DFT, which in a few left the potential's cell as it was.", "In our tests the cohesive energies of 22 transition metals missed by 0.4 eV per atom on average, and a compound carries its elements' errors in proportion.", "A label such as Ag1 counts that element's sites, in the structure's order.", "The formation energy is relative to fcc Ag, fcc Ca and O₂ molecules."], "caution": "Some of these results are doubtful; see the notes after them.", "structure": {"cell": {"a": 6.818, "b": 9.211, "c": 3.403, "beta": 91.44}, "sites": [["Ag", "2a", 0, 0, 0], ["Ag", "2b", 0, 0.5, 0], ["Ca", "4f", 0.25, 0.25, 0.5], ["O", "4g", 0, 0.2286, 0], ["O", "4i", 0.2499, 0, 0.3636]], "relaxed_in": "r²SCAN", "before_relaxation": {"source": "a calculated one from the Alexandria database", "space_group": "C2/m", "cell": {"a": 6.897, "b": 9.32, "c": 3.449, "beta": 91.34}, "sites": [["Ag", "2a", 0, 0, 0], ["Ag", "2b", 0, 0.5, 0], ["Ca", "4f", 0.25, 0.25, 0.5], ["O", "4g", 0, 0.2324, 0], ["O", "4i", 0.2525, 0, 0.3688]]}}, "values": {"formation_energy_eV_per_atom": -1.736, "energy_above_hull_meV_per_atom": 0, "cohesive_energy_eV_per_atom": 4.39, "band_gap_eV": 0.0, "states_at_fermi_level_per_eV_per_atom": 0.02, "unenhanced_sommerfeld_coefficient_mJ_per_K2_per_mol_of_atoms": 0.06, "density_g_per_cm3": 5.59, "volume_Å3_per_atom": 13.35, "magnetic_order": "none", "dimensions_of_bonding": 3, "is_polar": false, "nearest_neighbours_Å": {"Ag–O": 2.08, "Ca–O": 2.35}, "neighbours": {"Ag1": "6 O (2 at 2.08, 2 at 2.11 and 2 at 2.79 Å)", "Ag2": "6 O (2 at 2.13, 2 at 2.50 and 2 at 2.72 Å, the nearest two 180° apart) [AgO₆ octahedron, uneven bonds]", "Ca": "6 O (2 at 2.35, 2 at 2.39 and 2 at 2.45 Å) [CaO₆ octahedron, angles 77 to 103°]", "O1": "2 Ag at 2.11 and 2.50 Å and 4 Ca (2 at 2.39 and 2 at 2.45 Å)", "O2": "4 Ag (2 at 2.08 to 2.13 and 2 at 2.72 to 2.79 Å) and 2 Ca at 2.35 Å"}, "shortest_distances_of_other_pairs_Å": {"Ag–Ca": 3.31, "Ag–Ag": 3.4, "Ca–Ca": 3.4}, "lowest_mixture_of_other_formulas": [{"formula": "CaAg2O4", "space_group": "I4_1/a", "share_of_atoms": 0.438, "formation_energy_eV_per_atom": -1.112, "structure_is_from": "the Materials Project"}, {"formula": "CaO", "space_group": "Fm-3m", "share_of_atoms": 0.333, "formation_energy_eV_per_atom": -3.219, "structure_is_from": "the Materials Project"}, {"formula": "CaAg6O4", "space_group": "Pnna", "share_of_atoms": 0.229, "formation_energy_eV_per_atom": -0.718, "structure_is_by_analogy": true}], "energy_above_that_mixture_meV_per_atom": -12}, "notes_on_the_results": {"notes": ["The states at the Fermi level are averaged over about 0.1 eV. Its bands overlap so little that this average may be what gives it most of them, so they and the Sommerfeld coefficient are only rough.", "Through its 6 O, each Ag shares edges with 4 Ag and 8 Ca, and corners with 6 Ag (Ag–O–Ag 164 to 180°). Through its 6 O, Ca shares edges with 8 Ag and 4 Ca, and corners with 6 Ca (Ca–O–Ca 157 to 171°).", "Another structure of this formula, one from the Materials Project in space group Cmme, lies 5 meV per atom above the crystal, which counts as a tie, and has nearly the same volume.", "The relaxed crystal is itself among the listed phases, one built by analogy with a form of SrAgO₂.", "No lower state came from starting with parallel or opposed spins.", "Any gap is under 0.05 eV, as the valence and conduction bands touch or nearly do. They are at most 0.02 eV apart.", "Its bands, in r²SCAN, touch or overlap only slightly, and that functional can close a real gap."]}, "run_times": {"relaxation_and_ground_state": ["The learned potential PET-MAD, first guess at the structure, which DFT may not use (8 atoms): 13 s on 4 vCPUs (AMD EPYC).", "r²SCAN single point, 10 runs: from 10 s (8 atoms, 200 k-points, light settings) to 20 s (16 atoms, 80 k-points, spin-polarised, light settings) on 4 vCPUs (AMD EPYC), summing to 2.3 min.", "r²SCAN single point (8 atoms, 864 k-points): 11 s on 16 vCPUs (AMD EPYC).", "r²SCAN relaxation (8 atoms, 336 k-points, 4 steps): 13 s on 16 vCPUs (AMD EPYC).", "r²SCAN single point with band energies, 2 runs (8 atoms, 384 k-points): 13 s (bands at 559 k-points) and 21 s (bands at 1,959 k-points) on 16 vCPUs (AMD EPYC).", "r²SCAN single point with band energies, 2 runs (8 atoms, 384 k-points): 16 s (bands at 15 k-points) and 18 s (bands at 31 k-points) on 4 vCPUs (AMD EPYC).", "Together these used 28 vCPU-minutes."]}}